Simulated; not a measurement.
{"formula": "Tl3MnCl5", "space_group": "I4/mcm", "property": "orbital make-up of the electronic states", "method": {"name": "r²SCAN+U+rVV10 (U = 1.7 eV on Mn), with Löwdin's projections of the states", "program": "our DFT code", "known_error": "In our tests on eleven compounds of Cr to Ni, VASP's U, which acts on other orbitals than our DFT code's, gave the d states 1 to 9 points more of the valence edge, in one made the lowest empty state another band's, and moved the d states' centre up by up to 0.4 eV and the anion's p down by up to 0.6 in the five where those were compared, while another choice of orbitals often changes a share by 10 to 60% of itself."}, "notes": ["Our DFT code projects the states on free atoms' orbitals, made orthogonal by Löwdin's method, and our own script averages over energy, so counts and shares are approximate.", "A shell's centre is the mean energy of the middle 80% of its filled states, over all its element's atoms, and its marks are the means around their 10% and 90% points. Its count includes its share of the bonds, so a formally empty shell has one too.", "Energies are from the valence-band top, and states are counted down to −12 eV, or −17 for Tl 6s, Tl 6p and Cl 3p. A shell may have gaps between its marks, so its centre is a mean and needn't be a level. Weight in a distant band can pull a mark far out, and the centre too.", "The U lowers the filled states of the shell that it acts on and raises the empty ones, so these figures depend on its size.", "The shares of the highest filled and the lowest empty state are means over any states that are degenerate with them. Those within 0.3 eV can differ, since a flatter band nearby can outweigh that state.", "The rest of the states lies in shells that aren't named, such as most elements' outer s, or in no orbital, as between the atoms. Most metals' empty p shells aren't projected on, so their neighbours' counts and shares take in part of that weight.", "These states are calculated without spin–orbit coupling, which would split Tl 6p.", "The remaining notes are on the crystal's structure and ground state.", "In our tests on five chlorides and bromides, the gap in r²SCAN with a U was up to 1.5 eV too narrow.", "With spin–orbit coupling a gap in r²SCAN+U+rVV10 is usually too narrow, so it needn't be nearer the real one than the gap without.", "r²SCAN+U+rVV10 can choose the wrong magnetic order, or give one to a crystal that really has none."], "structure": {"cell": {"a": 8.175, "c": 14.925}, "sites": [["Tl", "4a", 0, 0, 0.25], ["Tl", "8h", 0.1542, 0.6542, 0], ["Mn", "4b", 0, 0.5, 0.25], ["Cl", "4c", 0, 0, 0], ["Cl", "16l", 0.161, 0.661, 0.347]], "relaxed_in": "r²SCAN+U+rVV10 (U = 1.7 eV on Mn)", "starting_structure": "a calculated one from the Alexandria database"}, "values": {"filled_shells": {"Tl 6s": {"electrons_per_atom": 1.9, "centre_eV": -3.34, "lower_mark_eV": -5.1, "upper_mark_eV": -0.6}, "Tl 6p": {"electrons_per_atom": 0.8, "centre_eV": null, "lower_mark_eV": null, "upper_mark_eV": -1.3}, "Mn 3d": {"electrons_per_atom": 5.2, "centre_eV": -3.02, "lower_mark_eV": -4.4, "upper_mark_eV": -0.9}, "Cl 3p": {"electrons_per_atom": 5.5, "centre_eV": -2.26, "lower_mark_eV": -4.3, "upper_mark_eV": -0.8}}, "shares_within_0.3_eV_of_the_valence_band_top_percent": {"Cl 3p": 63, "Tl 6s": 31, "Tl 6p": 3, "Mn 3d": 2, "the rest": 1}, "shares_within_0.3_eV_of_the_conduction_band_bottom_percent": {"Tl 6p": 62, "Mn 3d": 14, "Cl 3p": 6, "Tl 6s": 4, "the rest": 14}, "shares_of_the_highest_filled_state_percent": {"Cl 3p": 60, "Tl 6s": 36, "Mn 3d": 2, "Tl 6p": 1, "the rest": 1}, "shares_of_the_lowest_empty_state_percent": {"Tl 6p": 64, "Mn 3d": 9, "Cl 3p": 8, "Tl 6s": 3, "the rest": 15}}, "ground_state": {"method": "r²SCAN+U+rVV10", "program": "our DFT code", "energy_above_hull_meV_per_atom": 27, "magnetic_order": "antiferromagnetic"}, "notes_on_the_results": {"notes": ["Part of Tl 6p lies far down, among the s bands, which pull its lower mark down to −14.8 eV, and can pull its centre too, which comes out at −4.96 eV, so neither is given as a value."]}, "run_times": {"this_property": ["Our DFT code, r²SCAN+U+rVV10 single point with density of states (18 atoms, 4×4×4 k-mesh, 8×8×8 k-mesh for the density of states, spin-polarised): 1.7 min on 16 vCPUs (Intel Xeon)."]}}